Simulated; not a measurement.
{"series": "TiHCpCl2* → TiCpCl2* + H* (Cp is cyclopentadienyl, C5H5), on the clean faces of conductors", "what_changes": "the face", "about": "These values are gathered from the members' own records, and the series may have further members that aren't given here. A pair of members is compared in the methods that have both. The methods disagree on it if two put it in opposite orders, each by more than any stated margin, and it's otherwise too close to tell if one is within that margin. Signs are counted likewise. A percentage is null where the mean size is within the margin. Agreement between methods doesn't show that they're right.", "quantities": [{"quantity": "the reaction's energy, in eV", "methods_and_checks": ["Plane-wave PAW DFT. rev-vdW-DF2 made the structures and vibrations, from starts that learned potentials proposed, and r²SCAN+rVV10, optB88-vdW and RPBE are single points on those structures. optB88-vdW is close kin to rev-vdW-DF2, so their agreement shows little, and RPBE has no dispersion, so it binds large fragments too weakly. A star marks what is adsorbed. Each fragment is alone in its cell on a clean face, where a film that grows is crowded and rough. Energies are electronic, with no zero-point energy unless they say so. Against 9 binding energies of H, O and small molecules on Ru, Rh and Ir, derived from measurements, the mean absolute error was 0.33 eV (29% of the mean size) in rev-vdW-DF2, 0.49 (43%) in r²SCAN+rVV10, 0.33 (29%) in optB88-vdW and 0.29 (25%) in RPBE. In rev-vdW-DF2, all of them were too strong. RPBE's error is mostly that of NH₃ and two alkanes, which it binds too weakly or not at all. In rev-vdW-DF2, 7 differences between them of over 0.2 eV (0.61 on average) were 25% off, and 100% had the right sign. So rev-vdW-DF2 missed our pass mark (0.2 eV and 25%, with differences under 50% off and 85% right in sign). Trends between faces are barely tested. No measured case had a halogen, a precursor or a large ligand, or was on Mo or a compound. In all 26 whole reactions that were checked against tabulated enthalpies (of metal halides, carbonyls and RuO₄), all four methods put the way from the gaseous precursor to the film too far uphill, by a mean 1.6 to 1.9 eV a molecule (47% to 57% of the mean size). Their spread doesn't show this error, and how it's shared among the steps is unknown."], "members": [{"member": "Al₃Ti(110)", "note": "TiHCpCl2* has a moment in r²SCAN+rVV10 that differs from rev-vdW-DF2's by over 2 μB, so that energy may include the slab's own magnetism. TiCpCl2* has a moment in r²SCAN+rVV10 that differs from rev-vdW-DF2's by over 2 μB, so that energy may include the slab's own magnetism.", "rev-vdW-DF2": 0.12, "r²SCAN+rVV10": 0.09, "optB88-vdW": 0.11, "RPBE": 0.08}, {"member": "γ-TiAl(110)", "note": "TiHCpCl2* has a moment, but r²SCAN+rVV10 would make the whole slab a magnet. So that method ran without spin, and its energy includes rev-vdW-DF2's change with spin, of -0.06 eV. TiHCpCl2* has a moment in RPBE that differs from rev-vdW-DF2's by over 2 μB, so that energy may include the slab's own magnetism. TiCpCl2* has a moment, but r²SCAN+rVV10 would make the whole slab a magnet. So that method ran without spin, and its energy includes rev-vdW-DF2's change with spin, of -0.02 eV. TiCpCl2* has a moment in RPBE that differs from rev-vdW-DF2's by over 2 μB, so that energy may include the slab's own magnetism.", "rev-vdW-DF2": -0.26, "r²SCAN+rVV10": -0.26, "optB88-vdW": -0.24, "RPBE": -0.26}], "agreement": {"margin": 0.05, "all methods but RPBE": {"on_each_member's_sign": {"agree": 2, "disagree": 0}, "on_each_pair's_order": {"agree": 1, "disagree": 0}}, "all methods": {"on_each_member's_sign": {"agree": 2, "disagree": 0}, "on_each_pair's_order": {"agree": 1, "disagree": 0}}, "r²SCAN+rVV10 against rev-vdW-DF2": {"on_each_member's_sign": {"agree": 2, "disagree": 0}, "on_each_pair's_order": {"agree": 1, "disagree": 0}, "mean_difference": -0.015, "mean_absolute_difference_as_percent_of_the_mean_size": 7.9, "mean_absolute_difference_in_changes_between_members_as_percent_of_their_mean_size": 7.9}, "optB88-vdW against rev-vdW-DF2": {"on_each_member's_sign": {"agree": 2, "disagree": 0}, "on_each_pair's_order": {"agree": 1, "disagree": 0}, "mean_difference": 0.005, "mean_absolute_difference_as_percent_of_the_mean_size": 7.9, "mean_absolute_difference_in_changes_between_members_as_percent_of_their_mean_size": 7.9}, "RPBE against rev-vdW-DF2": {"on_each_member's_sign": {"agree": 2, "disagree": 0}, "on_each_pair's_order": {"agree": 1, "disagree": 0}, "mean_difference": -0.02, "mean_absolute_difference_as_percent_of_the_mean_size": 10.5, "mean_absolute_difference_in_changes_between_members_as_percent_of_their_mean_size": 10.5}}}, {"quantity": "the barrier, as the rise from the reactants to the highest of them, the top and the products, in eV", "methods_and_checks": ["Plane-wave PAW DFT. rev-vdW-DF2 made the structures and vibrations, from starts that learned potentials proposed, and r²SCAN+rVV10, optB88-vdW and RPBE are single points on those structures. optB88-vdW is close kin to rev-vdW-DF2, so their agreement shows little, and RPBE has no dispersion, so it binds large fragments too weakly. A star marks what is adsorbed. Each fragment is alone in its cell on a clean face, where a film that grows is crowded and rough. Energies are electronic, with no zero-point energy unless they say so. Against 15 barriers of small molecules on Ru, Rh, Ir and NiAl, derived from measurements (three are those of functionals that match molecular beams, one of them RPBE), the mean absolute error was 0.41 eV (46% of the mean size) in rev-vdW-DF2, 0.50 (55%) in r²SCAN+rVV10, 0.35 (39%) in optB88-vdW and 0.16 (18%) in RPBE. On average rev-vdW-DF2 put the 7 from the gas 0.56 eV (77%) too low, the 5 splittings on the surface 0.29 eV (31%) too low and the 3 recombinations 0.28 eV (22%) too high. In rev-vdW-DF2, 29 differences between them of over 0.2 eV (0.87 on average) were 58% off, and 86% had the right sign. So rev-vdW-DF2 missed our pass mark (0.2 eV and 25%, with differences under 50% off and 85% right in sign). RPBE met it. Trends between faces are barely tested. No measured case had a halogen, a precursor or a large ligand, or was on Mo or a silicide. In all 26 whole reactions that were checked against tabulated enthalpies (of metal halides, carbonyls and RuO₄), all four methods put the way from the gaseous precursor to the film too far uphill, by a mean 1.6 to 1.9 eV a molecule (47% to 57% of the mean size). Their spread doesn't show this error, and how it's shared among the steps is unknown."], "members": [{"member": "Al₃Ti(110)", "note": "TiHCpCl2* has a moment in r²SCAN+rVV10 that differs from rev-vdW-DF2's by over 2 μB, so that energy may include the slab's own magnetism. TiCpCl2* has a moment in r²SCAN+rVV10 that differs from rev-vdW-DF2's by over 2 μB, so that energy may include the slab's own magnetism.", "rev-vdW-DF2": 0.54, "r²SCAN+rVV10": 0.5, "optB88-vdW": 0.55, "RPBE": 0.5}, {"member": "γ-TiAl(110)", "note": "In DFT a rough band between a minimum of the reactants and one of the products showed no saddle above both, so the top is the highest minimum on it. TiHCpCl2* has a moment, but r²SCAN+rVV10 would make the whole slab a magnet. So that method ran without spin, and its energy includes rev-vdW-DF2's change with spin, of -0.06 eV. TiHCpCl2* has a moment in RPBE that differs from rev-vdW-DF2's by over 2 μB, so that energy may include the slab's own magnetism. TiCpCl2* has a moment, but r²SCAN+rVV10 would make the whole slab a magnet. So that method ran without spin, and its energy includes rev-vdW-DF2's change with spin, of -0.02 eV. TiCpCl2* has a moment in RPBE that differs from rev-vdW-DF2's by over 2 μB, so that energy may include the slab's own magnetism. The top has a moment, but r²SCAN+rVV10 would make the whole slab a magnet. So that method ran without spin, and its energy includes rev-vdW-DF2's change with spin, of -0.05 eV. The top has a moment in RPBE that differs from rev-vdW-DF2's by over 2 μB, so that energy may include the slab's own magnetism.", "rev-vdW-DF2": 0.01, "r²SCAN+rVV10": 0.01, "optB88-vdW": 0.01, "RPBE": 0.01}], "agreement": {"margin": 0.05, "all methods but RPBE": {"on_each_member's_sign": {"agree": 1, "disagree": 0, "too_close_to_tell": 1}, "on_each_pair's_order": {"agree": 1, "disagree": 0}}, "all methods": {"on_each_member's_sign": {"agree": 1, "disagree": 0, "too_close_to_tell": 1}, "on_each_pair's_order": {"agree": 1, "disagree": 0}}, "r²SCAN+rVV10 against rev-vdW-DF2": {"on_each_member's_sign": {"agree": 1, "disagree": 0, "too_close_to_tell": 1}, "on_each_pair's_order": {"agree": 1, "disagree": 0}, "mean_difference": -0.02, "mean_absolute_difference_as_percent_of_the_mean_size": 7.3, "mean_absolute_difference_in_changes_between_members_as_percent_of_their_mean_size": 7.5}, "optB88-vdW against rev-vdW-DF2": {"on_each_member's_sign": {"agree": 1, "disagree": 0, "too_close_to_tell": 1}, "on_each_pair's_order": {"agree": 1, "disagree": 0}, "mean_difference": 0.005, "mean_absolute_difference_as_percent_of_the_mean_size": 1.8, "mean_absolute_difference_in_changes_between_members_as_percent_of_their_mean_size": 1.9}, "RPBE against rev-vdW-DF2": {"on_each_member's_sign": {"agree": 1, "disagree": 0, "too_close_to_tell": 1}, "on_each_pair's_order": {"agree": 1, "disagree": 0}, "mean_difference": -0.02, "mean_absolute_difference_as_percent_of_the_mean_size": 7.3, "mean_absolute_difference_in_changes_between_members_as_percent_of_their_mean_size": 7.5}}}]}